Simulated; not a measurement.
{"formula": "Li2BaMnV2O8", "space_group": "P-3", "property": "phonon spectrum", "method": {"name": "harmonic phonons by finite displacements in r²SCAN+U", "program": "The DFT code for the forces and phonopy 4.13 for the interpolation, with our own scripts for the force constants and sums", "known_error": "In our tests of r²SCAN on magnetic insulators, mostly with a U, the highest optical frequency at Γ, without any longitudinal shift, was typically 1% from the measured one and at worst 35% (17 crystals), and the entropy, which lacks the spins' part, up to 22% too low (4)."}, "notes": ["The force constants are from frozen waves at 8 distinct wavevectors, on a superlattice that is at least 10 Å across.", "Its magnetic state has less symmetry than its space group, as has any distortion that comes with it, which can split modes, and where it makes two kinds of one named point, the softer is listed.", "The LO–TO splitting is from Born charges and ε∞ found by perturbation theory with PBEsol+U, on the crystal as relaxed in PBEsol+U, with a U of 3.9 eV on Mn and 2.4 eV on V, so the longitudinal modes and the highest frequency are less sure than the rest.", "The optical frequencies at Γ are without the shift of the longitudinal modes.", "The sums over the modes are given whether or not the crystal survives to each temperature, and leave out anharmonicity, thermal expansion and the spins' part.", "An instability between the calculated wavevectors could be missed, as could a weak one to a uniform strain.", "The Debye temperature is that of a Debye spectrum with the same mean frequency, and can lie far from the usual one, which rests on the sound waves.", "The dispersion's lines are in the reciprocal axes of the conventional cell, and run from Γ up to the wave that doubles the primitive cell. A point with * is interpolated, which is least sure for the lowest branches, and can make a real mode imaginary. At ζ = 0 the longitudinal modes have their shift for that direction. The moments make some equivalent directions unlike. Each line is only one of those, and its indices don't say which.", "The remaining notes are on the crystal's structure and ground state.", "In our tests on oxides of divalent Mn or Ni, the gap in r²SCAN with a U was mostly too narrow, by up to 1.8 eV.", "r²SCAN+U can choose the wrong magnetic order, or give one to a crystal that really has none."], "caution": "The crystal's structure or ground state is in some doubt; see the notes after the results.", "values": {"has_imaginary_modes": false, "highest_frequency_cm-1": 932, "optical_frequencies_at_gamma_cm-1": [94, 94, 130, 130, 140, 161, 161, 174, 199, 199, 200, 200, 221, 285, 288, 331, 335, 342, 342, 354, 354, 383, 398, 398, 403, 409, 409, 459, 459, 459, 459, 777, 777, 784, 784, 807, 826, 871, 881], "highest_longitudinal_frequency_at_gamma_cm-1": 924, "frequencies_at_zone_boundary_cm-1": {"A": [55, 55, 91, 91, 101, 117, 117, 139, 172, 172, 177, 177, 177, 223, 223, 237, 304, 306, 318, 331, 338, 339, 350, 350, 386, 386, 411, 422, 422, 428, 458, 458, 460, 460, 775, 775, 786, 786, 824, 830, 881, 932], "M": [73, 80, 93, 112, 122, 139, 140, 155, 159, 170, 181, 188, 201, 216, 219, 228, 240, 276, 303, 307, 318, 330, 340, 350, 369, 369, 403, 410, 419, 432, 463, 465, 482, 497, 788, 801, 807, 813, 832, 867, 868, 886], "L": [74, 83, 104, 112, 123, 139, 141, 142, 155, 174, 177, 188, 197, 211, 218, 231, 251, 272, 310, 318, 319, 329, 336, 364, 367, 381, 388, 401, 419, 428, 465, 465, 492, 493, 783, 802, 805, 813, 832, 847, 883, 889]}, "dispersion_cm-1": {"(ζ, 0, 0)": {"ζ = 0": [0, 0, 0, 94, 105, 130, 130, 140, 161, 165, 174, 199, 200, 200, 221, 235, 285, 288, 331, 335, 342, 346, 354, 354, 383, 398, 399, 403, 409, 409, 459, 459, 459, 492, 777, 777, 784, 807, 826, 871, 881, 889], "ζ = 1/4*": [50, 60, 82, 99, 117, 130, 138, 155, 158, 170, 177, 184, 201, 209, 217, 227, 272, 285, 300, 320, 332, 339, 349, 356, 374, 383, 395, 408, 415, 425, 461, 464, 472, 493, 781, 789, 795, 818, 824, 870, 872, 889], "ζ = 1/2": [73, 80, 93, 112, 122, 139, 140, 155, 159, 170, 181, 188, 201, 216, 219, 228, 240, 276, 303, 307, 318, 330, 340, 350, 369, 369, 403, 410, 419, 432, 463, 465, 482, 497, 788, 801, 807, 813, 832, 867, 868, 886]}, "(ζ, ζ, 0)": {"ζ = 0": [0, 0, 0, 94, 105, 130, 130, 140, 161, 165, 174, 199, 200, 200, 221, 235, 285, 288, 331, 335, 342, 346, 354, 354, 383, 398, 399, 403, 409, 409, 459, 459, 459, 492, 777, 777, 784, 807, 826, 871, 881, 889], "ζ = 1/3*": [78, 78, 99, 113, 132, 132, 137, 137, 168, 177, 178, 180, 207, 207, 217, 230, 248, 248, 306, 306, 317, 347, 347, 348, 378, 378, 385, 415, 415, 433, 466, 466, 481, 484, 802, 802, 813, 822, 822, 867, 867, 878], "ζ = 1/2": [73, 80, 93, 112, 122, 139, 140, 155, 159, 170, 181, 188, 201, 216, 219, 228, 240, 276, 303, 307, 318, 330, 340, 350, 369, 369, 403, 410, 419, 432, 463, 465, 482, 497, 788, 801, 807, 813, 832, 867, 868, 886]}, "(0, 0, ζ)": {"ζ = 0": [0, 0, 0, 94, 94, 130, 130, 153, 161, 161, 174, 199, 199, 200, 200, 241, 285, 293, 331, 342, 342, 353, 354, 354, 398, 398, 403, 409, 409, 436, 459, 459, 459, 459, 777, 777, 784, 784, 826, 828, 881, 924], "ζ = 1/4*": [36, 36, 63, 93, 93, 124, 124, 149, 165, 165, 179, 185, 185, 216, 216, 236, 290, 300, 328, 340, 340, 344, 353, 353, 390, 390, 406, 417, 417, 433, 458, 458, 460, 460, 776, 776, 785, 785, 824, 830, 881, 928], "ζ = 1/2": [55, 55, 91, 91, 101, 117, 117, 139, 172, 172, 177, 177, 177, 223, 223, 237, 304, 306, 318, 331, 338, 339, 350, 350, 386, 386, 411, 422, 422, 428, 458, 458, 460, 460, 775, 775, 786, 786, 824, 830, 881, 932]}}, "density_of_states": {"bin_width_cm-1": 50, "percent_of_modes": [0, 7, 10, 12, 9, 5, 11, 10, 7, 10, 0, 0, 0, 0, 0, 5, 7, 6, 1]}, "mean_frequency_cm-1": 378, "mean_frequency_by_element_cm-1": {"Li": 398, "Ba": 95, "Mn": 187, "V": 421, "O": 422}, "debye_temperature_of_the_mean_frequency_K": 726, "widest_gap_cm-1": 278, "branch_groups": [{"branches": 30, "range_cm-1": [0, 436], "kinetic_energy_percent": {"O": 57, "V": 13, "Li": 10}}, {"branches": 4, "range_cm-1": [458, 497], "kinetic_energy_percent": {"Li": 74, "O": 24}}, {"branches": 8, "range_cm-1": [775, 932], "kinetic_energy_percent": {"O": 74, "V": 25}}], "zero_point_energy_meV_per_atom": 70.4, "vibrational_free_energy_meV_per_atom": {"50 K": 70, "100 K": 69, "200 K": 59, "298 K": 43, "600 K": -44, "1000 K": -212}, "vibrational_entropy_J_per_K_mol_atoms": {"50 K": 1.3, "100 K": 4.9, "200 K": 12.9, "298 K": 19.6, "600 K": 34.3, "1000 K": 46.3}, "isochoric_heat_capacity_J_per_K_mol_atoms": {"50 K": 2.9, "100 K": 8.0, "200 K": 15.0, "298 K": 18.6, "600 K": 22.8, "1000 K": 24.1}, "isochoric_specific_heat_at_298_K_J_per_g_K": 0.598, "mean_on_site_force_constant_N_per_m": {"Li": 69, "Ba": 90, "Mn": 131, "V": 806, "O": 229}, "rms_displacement_along_one_axis_at_298_K_Å": {"Li": 0.11, "Ba": 0.091, "Mn": 0.08, "V": 0.072, "O": 0.097}, "rms_displacement_along_one_axis_at_0_K_Å": {"Li": 0.082, "Ba": 0.038, "Mn": 0.044, "V": 0.038, "O": 0.061}, "rms_displacement_by_axis_at_298_K_Å": {"Li": {"c": 0.124, "perpendicular to c": 0.102}, "Ba": {"c": 0.077, "perpendicular to c": 0.098}, "Mn": {"c": 0.074, "perpendicular to c": 0.084}, "V": {"c": 0.074, "perpendicular to c": 0.071}, "O": {"c": 0.097, "perpendicular to c": 0.096}}}, "structure": {"cell": {"a": 5.264, "c": 7.277}, "sites": [["Li", "2d", "1/3", "2/3", 0.261], ["Ba", "1a", 0, 0, 0], ["Mn", "1b", 0, 0, 0.5], ["V", "2d", "1/3", "2/3", 0.7528], ["O", "2d", "1/3", "2/3", 0.9855], ["O", "6g", 0.0353, 0.3397, 0.6847]], "relaxed_in": "r²SCAN+U (U = 1.7 eV on Mn and 1 eV on V)", "starting_structure": "a measured one from the Crystallography Open Database"}, "ground_state": {"method": "r²SCAN+U", "program": "dft", "energy_above_hull_meV_per_atom": 0, "magnetic_order": "antiferromagnetic", "kind_of_order_is_decided_in_this_method": false}, "notes_on_the_results": {"notes": ["The zone's boundary is listed only where a wave doubles the cell. The softest mode there has 68% of its kinetic energy on Ba, 16% on O and 13% on V, and moves the atoms mostly perpendicular to c. Ba moves furthest.", "The forces are those of its calculated antiferromagnetic order at 0 K.", "The remaining notes are on the crystal's structure and ground state.", "The magnetic order is undecided, since the lowest states are too close to rank with confidence.", "The gap depends on the order: in r²SCAN+U and on the same k-points, another state, with a net moment of 5.0 μB per formula unit, has a gap that is 0.14 eV narrower."]}, "run_times": {"this_property": ["r²SCAN+U single point, 207 runs (spin-polarised): from 19 s (28 atoms, 72 k-points) to 78 s (56 atoms, 36 k-points) on 16 vCPUs, summing to 2.3 h.", "PBEsol+U single point, 2 runs (28 atoms, spin-polarised): 9 s (36 k-points) and 27 s (120 k-points) on 16 vCPUs.", "PBEsol+U relaxation (28 atoms, 36 k-points, spin-polarised, 6 steps): 94 s on 4 vCPUs (Intel Xeon Platinum 8488C).", "PBEsol+U single point with band energies (28 atoms, 120 k-points, bands at 113 k-points, spin-polarised): 59 s on 16 vCPUs (AMD EPYC).", "PBEsol+U single point with band energies (28 atoms, 120 k-points, bands at 23 k-points, spin-polarised): 77 s on 4 vCPUs (Intel Xeon 6975P-C).", "PBEsol+U single point with band energies (28 atoms, 120 k-points, bands at 15 k-points, spin-polarised): 4 s on one H100 GPU.", "PBEsol+U DFPT permittivity and Born charges with their ground state (28 atoms, 45 k-points, 96-point k-mesh for the field's response in a reduced basis, spin-polarised): 5.8 min on 16 vCPUs (AMD EPYC).", "phonopy, phonon spectrum and thermal properties from given force constants (14 atoms): 5 s on 4 vCPUs (AMD EPYC).", "phonopy, phonon density of states from given force constants (14 atoms): 3 s on 4 vCPUs (AMD EPYC).", "phonopy, phonon dispersion from given force constants (14 atoms): 2 s on 4 vCPUs (AMD EPYC).", "Together these used 39 vCPU-hours and 4 s of an H100."]}}